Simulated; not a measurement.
{"formula": "RbMnNpBr6", "space_group": "P-31c", "property": "orbital make-up of the electronic states", "method": {"name": "r²SCAN+U (U = 1.7 eV on Mn and 1 eV on Np), with Löwdin's projections of the states", "program": "dft", "known_error": "We haven't tested it with a U on an f shell, and without a U another choice of orbitals often changes a share by 10 to 60% of itself, and typically moves a centre by 0.1 eV, or by 0.3 for an early metal's d and 0.7 for a metal's p."}, "notes": ["The DFT code projects the states on free atoms' orbitals, made orthogonal by Löwdin's method, and our own script averages over energy, so counts and shares are approximate.", "A shell's centre is the mean energy of the middle 80% of its filled states, over all its element's atoms, and its marks are the means around their 10% and 90% points. Its count includes its share of the bonds, so a formally empty shell has one too.", "Energies are from the valence-band top, and states are counted down to −12 eV, or −17 for Rb 4p, Np 6d and Br 4p. A shell may have gaps between its marks, so its centre is a mean and needn't be a level. Weight in a distant band can pull a mark far out, and the centre too.", "The U lowers the filled states of the shell that it acts on and raises the empty ones, so these figures depend on its size.", "In reality the 5f states of Np are much changed by spin–orbit coupling and by correlation, which are left out, so their figures are only a rough guide.", "The shares of the highest filled and the lowest empty state are means over any states that are degenerate with them. Those within 0.3 eV can differ, since a flatter band nearby can outweigh that state.", "The rest of the states lies in shells that aren't named, such as most elements' outer s, or in no orbital, as between the atoms. Most metals' empty p shells aren't projected on, so their neighbours' counts and shares take in part of that weight.", "The d shell of Np is wide enough to take in part of the neighbours' states, so its weight in the filled states can be too high.", "These states are calculated without spin–orbit coupling, which would split Br 4p and Rb 4p.", "The remaining notes are on the crystal's structure and ground state.", "The ground state's moments on neptunium are the spins alone, without the orbital moments that spin–orbit coupling brings. The real moments on neptunium, and their order, may be quite different, or they may vanish.", "In our tests on five chlorides and bromides, the gap in r²SCAN with a U was up to 1.5 eV too narrow.", "With spin–orbit coupling a gap in r²SCAN+U is usually too narrow, so it needn't be nearer the real one than the gap without.", "r²SCAN+U can choose the wrong magnetic order, or give one to a crystal that really has none."], "caution": "The crystal's structure or ground state is in some doubt; see the notes after the results.", "structure": {"cell": {"a": 7.325, "c": 14.896}, "sites": [["Rb", "2b", 0, 0, 0], ["Mn", "2c", "1/3", "2/3", 0.25], ["Np", "2d", "2/3", "1/3", 0.25], ["Br", "12i", 0.0209, 0.3793, 0.1433]], "relaxed_in": "r²SCAN+U (U = 1.7 eV on Mn and 1 eV on Np)", "starting_structure": "a calculated one from the Alexandria database"}, "values": {"filled_shells": {"Rb 4p": {"electrons_per_atom": 6.0, "centre_eV": -10.32, "lower_mark_eV": -10.3, "upper_mark_eV": -10.3}, "Mn 3d": {"electrons_per_atom": 5.2, "centre_eV": -3.82, "lower_mark_eV": -4.4, "upper_mark_eV": -1.7}, "Np 6d": {"electrons_per_atom": 1.7, "centre_eV": null, "lower_mark_eV": null, "upper_mark_eV": -2.0}, "Np 5f": {"electrons_per_atom": 4.2, "centre_eV": -0.31, "lower_mark_eV": -1.8, "upper_mark_eV": 0.0}, "Br 4p": {"electrons_per_atom": 5.5, "centre_eV": -2.37, "lower_mark_eV": -3.7, "upper_mark_eV": -1.5}}, "shares_within_0.3_eV_of_the_valence_band_top_percent": {"Np 5f": 88, "Br 4p": 11, "the rest": 1}, "shares_within_0.3_eV_of_the_conduction_band_bottom_percent": {"Np 5f": 95, "Br 4p": 2, "Mn 3d": 1, "the rest": 1}, "shares_of_the_highest_filled_state_percent": {"Np 5f": 77, "Br 4p": 22, "the rest": 1}, "shares_of_the_lowest_empty_state_percent": {"Np 5f": 95, "Mn 3d": 2, "Br 4p": 1, "Np 6d": 1, "the rest": 1}}, "ground_state": {"method": "r²SCAN+U", "program": "dft", "energy_above_hull_meV_per_atom": 37, "magnetic_order": "antiferromagnetic", "kind_of_order_is_decided_in_this_method": false}, "notes_on_the_results": {"notes": ["Part of Np 6d lies far down, among the s bands, which pull its lower mark down to −14.6 eV, and can pull its centre too, which comes out at −4.48 eV, so neither is given as a value.", "The highest energy at which Rb 4p holds most of the states is −10.26 eV, and the next band begins 5.80 eV above that.", "The remaining notes are on the crystal's structure and ground state.", "The magnetic order is undecided, since the lowest states are too close to rank with confidence.", "The electrons with a U may settle in several states, and this is the lowest that a search found in this cell."]}, "run_times": {"this_property": ["r²SCAN+U single point with density of states (18 atoms, 48 k-points, 324-point k-mesh for the density of states, spin-polarised): 4.1 min on 16 vCPUs (Intel Xeon)."]}}